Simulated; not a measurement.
{"molecule": "Rh(O2CH)2", "what": "The cross section and rate for the ionisation of bis(formato)rhodium by electrons, with its polarisability, in the gas", "formula": "C2H2O4Rh", "ligands": {"O2CH": "formato"}, "about": "Each species is calculated as one molecule in vacuum, in its lowest form found. Molecules are chosen to fill series, and some have never been made.", "series": ["The ions of M(O2CH)2, in the gas", "The ions of RhX2, in the gas", "The ions of Rh(O2CH)ₙ, in the gas"], "method": {"structure": "The lowest form found of the neutral, a doublet, from starts that the learned potential OrbMol-v2 proposed. It was relaxed in ωB97X-D3(BJ), in PySCF.", "cross_section": "The binary-encounter-Bethe (BEB) model of Kim and Rudd (Phys. Rev. A 50, 3954), a formula with no fitted constant, on the binding and kinetic energies of Hartree–Fock orbitals from PySCF 2.15.1. Those are in def2-TZVP. The level with the largest share (81%) of the orbital that ωB97X-D3(BJ)'s ion lacks is moved to ωB97M-V's vertical ionisation energy, as is any that lies above that, and the others keep Hartree–Fock's energies, which are often too deep. The rates depend strongly on those levels, so they're rougher than the peak. It's the total over all the ions that a collision gives, but leaves out excitation followed by autoionisation. Orbitals of like energies are listed together. Atoms beyond Ne have that basis uncontracted, and SBKJC core potentials, after Huo and Kim (Chem. Phys. Lett. 319, 576). Ionisation from those cores is left out.", "on_G₀W₀'s_levels": "The same sum, on ωB97X-D3(BJ)'s orbitals in that basis, with their binding energies from PySCF's G₀W₀ (density-fitted, by analytic continuation), and with no level moved. Each estimates a band of the photoelectron spectrum, without spin–orbit coupling, though beyond about 20 eV a real band often breaks up into satellites. Levels that DFT puts deeper than 40 eV only keep DFT's energies, and are marked so. A level's make-up is Löwdin's, in the free atoms' orbitals. Each spin has levels of its own, which only roughly stand for the ion's multiplets.", "dipole_and_polarisability": "ωB97M-V without its VV10 term, in PySCF, with all electrons in x2c-TZVPPall and diffuse functions. The polarisability is the electronic part alone, from the dipole in small static fields."}, "checks_against_measurements": ["On 1 measured peak cross section of a transition metal's compound, BEB on Hartree–Fock's levels is off by 0.30 Å² (2.0%), but that is too few to judge. BEB on G₀W₀'s levels is off by 9.7%.", "The rates, and the cross sections away from the peak, aren't checked.", "On 23 measured first photoelectron bands of transition metals' compounds (mostly closed shells), G₀W₀ is off by a mean of 0.25 eV (2.6%) and at most 0.7 eV, which passes the limit of 5% that was set beforehand. Their deeper levels aren't checked.", "On 16 measured polarisabilities (of hydrides, halides, three metallocenes and OsO4), ωB97M-V is off by a mean of 0.31 Å³ (3.6%), which passes the limit of 6% that was set beforehand, as do its trends. It had no case like this one, so this counts as unchecked."], "vertical_ionisation_energy_eV": {"ωB97M-V": 9.58, "PBE0-D3(BJ)": 9.28, "r²SCAN-D4": 8.96, "B2GP-PLYP-D3(BJ)": 9.38, "CCSD(T)": 9.41}, "Hartree–Fock_orbitals_[binding_eV,kinetic_eV,electrons]": [[11.9, 75.9, 1, "moved to the ionisation energy"], [12.1, 73.5, 1], [12.7, 65.1, 1], [12.9, 79.4, 2], [13.1, 63.7, 3], [13.2, 78.8, 1], [13.3, 67.4, 1], [13.5, 58.6, 2], [14.0, 80.8, 1], [14.3, 66.2, 3], [14.7, 68.0, 1], [14.8, 54.6, 1], [15.7, 62.1, 1], [17.3, 46.9, 2], [17.9, 48.6, 2], [18.4, 62.0, 2], [18.8, 60.3, 2], [19.6, 55.9, 2], [20.2, 57.6, 2], [23.1, 48.9, 4], [36.5, 77.6, 4], [39.9, 68.0, 4], [65.1, 65.5, 3], [67.2, 65.3, 3], [103.7, 43.3, 2], [310.1, 436.1, 4], [559.9, 794.4, 8]], "BEB_cross_section_Å²": {"10 eV": 0.016, "12 eV": 0.0991, "15 eV": 0.759, "20 eV": 2.88, "30 eV": 6.94, "50 eV": 11.0, "70 eV": 12.5, "100 eV": 13.0, "200 eV": 11.4, "500 eV": 7.23, "1000 eV": 4.53}, "its_peak": {"eV": 98, "Å²": 13.0}, "BEB_rate_coefficient_for_Maxwellian_electrons_m³_per_s": {"kT = 2 eV": {"value": 1.2e-16, "with_the_methods'_highest_and_lowest_ionisation_energies": [1.2e-16, 1.4e-16]}, "kT = 3 eV": {"value": 1.3e-15, "with_the_methods'_highest_and_lowest_ionisation_energies": [1.3e-15, 1.4e-15]}, "kT = 5 eV": {"value": 1e-14, "with_the_methods'_highest_and_lowest_ionisation_energies": [1e-14, 1.1e-14]}, "kT = 10 eV": {"value": 6.7e-14, "with_the_methods'_highest_and_lowest_ionisation_energies": [6.7e-14, 6.8e-14]}}, "on_G₀W₀'s_levels": {"G₀W₀_levels_[binding_eV,kinetic_eV,electrons,make-up]": [[9.7, 79.5, 1, "71% Rh 4d, 28% O 2p"], [10.1, 78.6, 3, "81% Rh 4d"], [10.5, 74.6, 2, "78% Rh 4d"], [10.9, 74.1, 1, "87% Rh 4d"], [11.6, 69.0, 2, "99% O 2p"], [12.0, 63.8, 3, "92% O 2p"], [12.3, 61.9, 2, "74% O 2p"], [12.6, 66.3, 2, "73% O 2p, 24% Rh 4d"], [12.8, 69.4, 1, "81% O 2p"], [13.4, 55.1, 1, "59% O 2p"], [13.7, 59.1, 1, "45% O 2p, 26% Rh 4d"], [15.9, 46.8, 3, "59% O 2p, 34% C 2p"], [16.1, 47.0, 1, "55% O 2p, 31% C 2p"], [16.5, 63.8, 2, "76% O 2p"], [16.9, 61.5, 2, "66% O 2p"], [17.5, 60.0, 4, "56% O 2p"], [20.7, 48.6, 2, "25% C 2p, 21% O 2p"], [20.9, 46.6, 2, "23% O 2p, 23% C 2p"], [30.9, 79.2, 4, "68% O 2s, 26% C 2p"], [34.1, 68.6, 4, "55% O 2s, 24% C 2s"], [57.4, 65.6, 4, "99% Rh 4p", "DFT's"], [58.4, 65.4, 2, "99% Rh 4p", "DFT's"], [91.1, 43.9, 2, "99% Rh 4s", "DFT's"], [283.6, 435.5, 4, "99% C 1s", "DFT's"], [523.8, 793.8, 8, "100% O 1s", "DFT's"]], "BEB_cross_section_Å²": {"10 eV": 0.0122, "12 eV": 0.456, "15 eV": 1.98, "20 eV": 4.95, "30 eV": 9.72, "50 eV": 14.2, "70 eV": 15.7, "100 eV": 16.0, "200 eV": 13.7, "500 eV": 8.56, "1000 eV": 5.32}, "its_peak": {"eV": 90, "Å²": 16.1}, "BEB_rate_coefficient_for_Maxwellian_electrons_m³_per_s": {"kT = 2 eV": 3e-16, "kT = 3 eV": 2.6e-15, "kT = 5 eV": 1.8e-14, "kT = 10 eV": 9.8e-14}, "agreement": "Its first level, at 9.66 eV, is 1% above ωB97M-V's vertical ionisation energy without its spin–orbit shift. Its peak is 24% above that on Hartree–Fock's levels, and its rate at kT = 3 eV is 110% above theirs."}, "in_ωB97M-V": {"dipole_moment_D": 0.01, "mean_polarisability_Å³": 9.62}, "atoms_in_ωB97X-D3(BJ)_Å": "Rh 0.000 0.000 0.000; O 1.366 -0.206 -1.552; C 1.315 -1.461 -1.412; O 0.559 -1.933 -0.517; H 1.912 -2.122 -2.050; O -0.560 1.933 0.515; C -1.316 1.460 1.411; O -1.368 0.206 1.550; H -1.912 2.122 2.051", "run_times": ["ωB97X-D3(BJ) relaxations of a neutral species, with its vibrations, and its single points in four functionals and with spin–orbit coupling, and its ions at that structure, its Hartree–Fock orbitals and its dipole in small fields, in PySCF (9 atoms): 1,352 s on 8 vCPUs (Intel Xeon).", "ωB97X-D3(BJ) single points of a neutral and its cation, with the neutral's Hartree–Fock orbitals and G0W0 levels, in PySCF (9 atoms): 80 s on 4 vCPUs (AMD EPYC)."]}